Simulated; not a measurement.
{"formula": "Sc5Mg2Pt2Ag", "space_group": "P4/mbm", "property": "electric field gradients and quadrupole couplings", "method": {"name": "r²SCAN", "program": "dft", "known_error": "These runs use's own PAW data, which differ from the ground state's."}, "notes": ["The gradients are for atoms at rest. Vzz is the tensor's principal value of largest size. A coupling is the size of eQVzz/h, for the isotope's tabulated quadrupole moment Q (Stone, IAEA, INDC(NDS)-0833, 2021). A site's number counts its element's sites in the structure's order.", "Spin–orbit coupling is left out, which can move the gradients at and beside Pt. In our tests it moved some heavy elements' by next to nothing, and Bi's in Bi₂Se₃ by over half.", "We haven't compared a gradient at Pt with measurement, so the known error doesn't cover it."], "caution": "Some of these results are doubtful; see the notes after them.", "values": {"sites": {"Sc1": {"Vzz_1e21_V_per_m2": 5.43, "asymmetry": 0.41, "isotope": "45Sc", "quadrupole_coupling_size_MHz": 28.9, "highest_NQR_line_MHz": 6.08}, "Sc2": {"Vzz_1e21_V_per_m2": 3.75, "asymmetry": 0.39, "isotope": "45Sc", "quadrupole_coupling_size_MHz": 20.0, "highest_NQR_line_MHz": 4.21}, "Mg": {"Vzz_1e21_V_per_m2": -0.41, "asymmetry": 0.66, "isotope": "25Mg", "quadrupole_coupling_size_MHz": 1.97, "highest_NQR_line_MHz": 0.552}, "Pt": {"Vzz_1e21_V_per_m2": 23.7, "asymmetry": 0.92, "Vzz_axis": "along c"}, "Ag": {"Vzz_1e21_V_per_m2": null}}}, "structure": {"cell": {"a": 11.203, "c": 3.456}, "sites": [["Sc", "2c", 0, 0.5, 0.5], ["Sc", "8j", 0.0709, 0.1999, 0.5], ["Mg", "4g", 0.1741, 0.6741, 0], ["Pt", "4g", 0.3676, 0.8676, 0], ["Ag", "2a", 0, 0, 0]], "relaxed_in": "r²SCAN", "starting_structure": "a calculated one from the Alexandria database"}, "ground_state": {"method": "r²SCAN", "program": "dft", "energy_above_hull_meV_per_atom": 54, "magnetic_order": "none"}, "notes_on_the_results": {"notes": ["In 10²¹ V/m², Vzz comes out as −1.73 (asymmetry 0.00) at Ag. That isn't given as a value, since it changes much with the k-points.", "By Löwdin's projections in the DFT code, Pt's d orbitals hold 9.03 electrons, and dxy + dx²−y² − (dxz + dyz)/2 − dz² is +0.03, with z along the axis of Vzz. These counts move charge from anions to cations, so they compare only between sites with like neighbours, and to about 0.03 electron. A positive imbalance makes Vzz more positive, but uneven p orbitals, which aren't counted, often outweigh it.", "The gradient at Pt is what is left of large parts that cancel.", "At Sc1, Sc2 and Mg, a coarser mesh of k-points may change the gradient by up to a quarter, or by 0.04 × 10²¹ V/m² where it is small.", "Where the asymmetry is near 1, Vzz's sign and axis say little."]}, "run_times": {"this_property": ["r²SCAN single point with electric field gradients (20 atoms, 450 k-points): 87 s on 4 vCPUs (Intel Xeon).", "r²SCAN single point with electric field gradients on a coarser k-mesh as a check (20 atoms, 224 k-points): 93 s on 4 vCPUs (Intel Xeon).", "r²SCAN single point (20 atoms, 224 k-points): 45 s on 16 vCPUs (Intel Xeon).", "Together these used 24 vCPU-minutes."]}}